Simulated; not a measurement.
{"formula": "MgNbRuIr", "space_group": "F-43m", "property": "optical response and colour of a metal", "method": {"name": "r²SCAN", "program": "dft", "known_error": "In our tests on 21 metals, its reflectance near 633 nm missed the measured one by 4 percentage points in the median, but by 19 to 28 in copper, TiN and AuAl₂, and in an earlier test by 38 in VN."}, "notes": ["The spectrum is that of independent particles, without local fields or spin–orbit coupling. The free electrons' damping isn't calculated, but taken as 0.1 eV. The transitions between bands are smeared by 0.1 eV, and their lifetimes, which would smooth peaks and dips, are left out.", "A reflectance is a flat surface's at normal incidence, and the colour is that of its mirror reflection in daylight. They and ε are means over polarisations. The film is free-standing and has that mean ε, and the sunlight is AM1.5G. The sphere is far smaller than the wavelength, and a value for a range is a mean over photon energy. The dip is the lowest clear local minimum from 390 to 750 nm, and its place is only rough."], "caution": "Some of these results are doubtful; see the notes after them.", "structure": {"cell": {"a": 6.244}, "sites": [["Mg", "4a", 0, 0, 0], ["Nb", "4b", 0.5, 0.5, 0.5], ["Ru", "4c", 0.25, 0.25, 0.25], ["Ir", "4d", 0.75, 0.75, 0.75]], "relaxed_in": "r²SCAN", "starting_structure": "a calculated one from the Open Quantum Materials Database"}, "values": {"unscreened_plasma_energy_of_free_electrons_eV": null, "lowest_plasmon_eV": null, "interband_onset_eV": null, "reflectance_percent": {"450 nm": 59, "550 nm": 51, "633 nm": 56, "650 nm": 56}, "permittivity_at_633_nm": {"ε1": 12, "ε2": 30}, "dip_in_reflectance": {"wavelength_nm": 540, "reflectance_percent": 51}, "interband_ε2": {"0.5 eV": 30, "0.75 eV": 30, "1 eV": 32, "1.25 eV": 34, "1.5 eV": 32, "2 eV": 29, "3 eV": 35, "5 eV": 14}, "colour_CIELAB": {"L*": 78, "a*": 5, "b*": -5, "C*": 8}, "sunlight_absorbed_by_an_opaque_piece_percent": 43, "daylight_through_a_10_nm_film_percent": 17, "absorption_of_a_small_sphere_in_water_um2_per_um3": {"400 to 700 nm": 6.8, "700 to 1350 nm": 2.7}, "mean_interband_ε2_from_800_to_2500_nm": 32}, "ground_state": {"method": "r²SCAN", "program": "dft", "energy_above_hull_meV_per_atom": 0, "magnetic_order": "none"}, "notes_on_the_results": {"notes": ["In this method it is a semimetal, whose few free carriers depend on how the Fermi level is smeared. Their plasma energy comes out about 1.2 eV, which is too rough to count as a value, and the plasmon gets none either.", "Up to 8 eV, the mean ε₂ of the transitions between bands has local peaks of 35 at 1.2 eV and 36 at 2.8 eV. It is already over 1 at 0.3 eV, the lowest energy that is looked at, so no onset is given.", "Between 0.5 and 5 eV, a small sphere of it in water absorbs with its most prominent peak at 2.18 eV, where its cross-section for each volume is 7.1 μm² per μm³ and ε is 11 + 24i. By 5 eV that cross-section has risen further, to 39. The sphere's plasmon needs ε₁ near −3.5 and a small ε₂.", "The remaining notes are on the crystal's structure and ground state.", "Spin–orbit coupling takes the ground state's density of states at the Fermi level from 0.03 to 0.00 per eV per atom."]}, "run_times": {"this_property": ["r²SCAN single point with independent-particle optics (4 atoms, 1,024 k-points, 63 bands, k·p interpolation between the k-points): 23 s on 4 vCPUs (AMD EPYC)."]}}